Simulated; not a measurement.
{"formula": "Ag2ZnSbS4", "space_group": "I-4", "property": "magnetic ground state among collinear orders", "method": {"name": "r²SCAN", "program": "dft", "known_error": "On metals with no moment on V to Ni or in an f shell in our tests, it told rightly whether a magnet has a net moment or is an antiferromagnet in 4 of 7, gave moments to 7 of 18 that have no magnetic order, and made weak magnets' moments several times too large. Its competing phases and elements may have used any of our builds. Put on one zero, their energies agreed within 0.13 meV per atom in nine of ten, but about one magnetic run in fifty ended in another state."}, "notes": ["The moments are spins alone, and a site's is that within a sphere whose radius is about 0.4 of its atom's shortest bond.", "The values with spin–orbit coupling rest on a further run, with no atom moved and the spins started along c. All the others leave it out.", "The polarisation is averaged over about 0.1 eV."], "caution": "Some of these results are doubtful; see the notes after them.", "values": {"magnetic_order": "ferromagnetic", "kind_of_order_is_decided_in_this_method": false, "net_moment_μB_per_formula_unit": 0.82, "magnetisation_T": 0.05, "site_moments_μB": {"Sb": 0.08, "S": 0.12}, "spin_polarisation_at_fermi_level_percent": 29, "with_spin_orbit": {"net_spin_moment_μB_per_formula_unit": 0.79}, "without_it_on_the_same_k_points": {"net_spin_moment_μB_per_formula_unit": 0.79}, "list_of_orders": [{"order": "parallel spins", "energy_meV_per_magnetic_atom": 0}, {"order": "no moments", "energy_meV_per_magnetic_atom": 1.8}]}, "structure": {"cell": {"a": 5.835, "c": 11.122}, "sites": [["Ag", "2a", 0, 0, 0], ["Ag", "2c", 0, 0.5, 0.25], ["Zn", "2b", 0, 0, 0.5], ["Sb", "2d", 0, 0.5, 0.75], ["S", "8g", 0.2333, 0.236, 0.6179]], "relaxed_in": "r²SCAN", "starting_structure": "a calculated one from the Alexandria database"}, "ground_state": {"method": "r²SCAN", "program": "dft", "energy_above_hull_meV_per_atom": 104}, "notes_on_the_results": {"notes": ["By their coarse meshes of k-points, the list's energies can be several meV off.", "The magnetic order is undecided, since no order with opposed spins was tried. The values are for parallel spins. DFT often gives a metal weak moments that the real one lacks, so this one's may not be real.", "This is the lowest state found from two collinear starts. The list's distances and energies, per Sb or S atom, are from rougher runs with fewer k-points, on the structure relaxed from parallel spins. With the two compared states relaxed and with the full k-points, the best other state lies 2.1 meV per Sb or S atom higher.", "It isn't a half-metal: the majority spin has a gap of 1.39 eV, but the Fermi level lies 0.06 eV below it."]}}